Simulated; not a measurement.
{"material": "amorphous SiO₂/largely crystalline HfO₂ with an oxide layer of 75% Mg and 25% Sr", "family": "dipole layers between amorphous silica and largely crystalline hafnia", "design": {"dopant": "Sr", "codopant": "Mg", "share": 75}, "added_cations_1e14_per_cm2": {"Mg": 5.44, "Sr": 1.81}, "method": "Learned potentials made this structure. NEP89 quenched the two films, and PET-MAD relaxed them, and then, with every mass set to 25 u, melted the middle of the stack at 5000 K, held it at 3200 K for 4.5 ps, cooled it to 1400 K in 9 ps and then to 100 K, and relaxed it. r²SCAN at 500 eV (PAW, Γ point, dipole correction) then relaxed it for up to 12 steps, towards 0.12 eV/Å. Atoms tagged 0 stayed where the potentials put them, and those tagged 2 moved as one body. The undoped stacks' and crystalline oxides' values were calculated beforehand in the DFT code, with the same PAW files. A threshold shift is the vacuum step of a blank, which is the same stack with a layer of HfO₂, less this stack's.", "check_against_measurements": "This method missed its check: for six elements, differences between mean shifts were 0.32 V off, where 0.25 was allowed and predicting no change gives 0.44. That supports a large change's direction, and not its size. The other quantities are unchecked. Measured with Sr alone, in other stacks: the most negative of five caps of unknown dose (Kirsch et al., Applied Physics Letters, 2008), whose shifts were 0.25 to 0.6 V in size (Sivasubramani et al., VLSI Symposium 2007).", "limits": "There is no silicon channel, gate metal or fixed charge, and the layer was put at the interface by hand. The potentials have no explicit long-range electrostatics. PET-MAD's energies favour large dipoles more than r²SCAN's do, so it probably exaggerates differences between layers. The slab's free faces can set its gap. The melt's height is fixed by an assumed volume for each oxide, which the added thickness mostly repeats.", "note": "This is one small glass. Its step scatters from glass to glass by 0.6 to 1.2 V, depending on the layer, so only the mean of many is a prediction. A state's shares are as the DFT code divides it among the atoms, and another division would give other shares.", "zero_of_the_shifts": "The blank only adds HfO₂ to HfO₂, which should shift nothing, yet its vacuum step lies 0.26 ± 0.05 V from that of the stack with no layer, for an unknown cause. So the zero of these shifts is unsure by about that much, and those from the blank were mostly more negative than the measured ones.", "threshold_shift_of_all_cells_V": {"mean": -0.595, "standard_error": 0.08, "cells": 128, "mean_from_the_stack_with_no_layer": -0.33}, "r2SCAN": {"vacuum_step_hafnia_less_silica_eV": -1.139, "slab_gap_eV": 4.066, "highest_filled_state_shares": {"Si": 0.01, "O": 0.96, "Hf": 0.02, "Mg": 0.01, "Sr": 0.0}, "lowest_empty_state_shares": {"Si": 0.0, "O": 0.4, "Hf": 0.6, "Mg": 0.0, "Sr": 0.0}, "threshold_shift_V": -0.462, "largest_force_left_eV_per_angstrom": 0.115, "dopants": {"Mg": {"effective_coordination_number": 4.68, "oxygen_bond_angstrom": 2.037, "share_of_its_oxygens_on_Si": 0.43, "share_of_its_oxygens_on_Hf": 0.61}, "Sr": {"effective_coordination_number": 5.12, "oxygen_bond_angstrom": 2.531, "share_of_its_oxygens_on_Si": 0.64, "share_of_its_oxygens_on_Hf": 0.55}}, "Si_O_Si_bridges": 43, "oxygens_on_one_Si": 11, "O_O_bonds": 0}, "structure_from_the_learned_potentials": {"cell_angstrom": [10.5, 10.5, 28.0], "elements": "Si Si Si Si O Si O O O O O O O O Si O Si O O O O Si Si O Si O Si Si O Si O Si O O Si O O Si Si O Si O O O Si O Si O O O O O O O O Si O O O Si O O O O O O Si O O O Si O O O O Hf Hf Hf O O Hf O Hf O Hf O O Hf O O Hf Hf O O Hf Hf O O Hf Hf O O O O Hf O O Hf O Hf O O Hf O O O O O O O Hf O O O O Hf Hf O O O O O Hf Hf O O O O O O O O Hf Hf O O O Mg O Sr Sr O Mg Mg O Mg Mg O O Mg", "tags": "1011010101001010100110011001000000101001000111001101111100101101010111101222222221111221111221211111112211122121212122121112112122111222121222221111111111111111", "positions_angstrom": [[3.188, 9.736, 11.806], [0.029, 0.477, 6.149], [5.57, 3.439, 12.101], [1.444, 1.103, 9.845], [0.359, 4.674, 5.51], [7.993, 2.208, 11.106], [9.82, 3.483, 7.532], [9.393, 1.42, 11.491], [0.684, 6.24, 7.72], [7.19, 0.709, 11.392], [0.181, 1.954, 5.498], [3.672, 9.9, 7.801], [0.155, 7.405, 10.013], [10.15, 7.222, 5.521], [4.43, 3.91, 9.464], [7.643, 7.976, 5.599], [10.365, 6.076, 9.109], [6.54, 6.491, 7.397], [8.519, 3.264, 5.229], [4.082, 9.915, 10.401], [1.782, 8.884, 11.655], [5.299, 6.483, 8.409], [2.772, 0.63, 7.2], [5.258, 4.981, 12.394], [8.695, 10.419, 11.411], [7.267, 3.893, 7.451], [9.726, 9.904, 8.67], [1.413, 3.836, 10.724], [4.418, 3.445, 7.9], [9.18, 8.419, 6.025], [9.658, 9.838, 5.35], [4.358, 3.107, 6.33], [4.987, 6.878, 5.318], [2.139, 1.494, 8.428], [0.805, 3.35, 13.97], [1.559, 10.446, 6.358], [3.27, 0.07, 13.202], [0.732, 6.16, 6.09], [6.57, 6.749, 5.809], [5.196, 7.985, 9.011], [3.713, 6.039, 5.981], [9.44, 8.628, 7.644], [3.912, 6.239, 7.585], [5.313, 3.025, 10.512], [3.905, 8.974, 9.114], [2.354, 6.388, 11.334], [8.556, 4.02, 8.406], [9.779, 0.637, 7.594], [4.842, 2.371, 13.039], [0.885, 4.633, 14.994], [2.232, 6.563, 5.588], [0.709, 2.509, 10.147], [5.239, 5.344, 9.539], [0.033, 7.484, 14.132], [8.214, 3.089, 9.748], [9.761, 8.898, 14.126], [7.074, 5.351, 5.158], [8.817, 5.601, 8.729], [9.734, 2.933, 13.949], [9.993, 3.36, 5.921], [0.416, 4.935, 10.118], [2.332, 0.877, 11.164], [3.708, 4.437, 5.633], [0.592, 10.239, 9.519], [3.584, 1.677, 6.241], [1.486, 3.679, 12.397], [7.146, 3.866, 5.827], [2.937, 3.954, 10.129], [2.581, 8.052, 9.296], [8.677, 9.784, 9.903], [1.679, 7.664, 10.594], [5.812, 2.971, 5.596], [7.872, 0.824, 15.065], [0.683, 6.721, 22.789], [7.687, 6.72, 22.782], [4.186, 0.102, 21.311], [5.936, 2.766, 22.412], [7.686, 0.104, 21.313], [5.936, 4.237, 21.019], [9.438, 6.765, 20.826], [9.435, 2.766, 22.418], [2.275, 0.097, 17.184], [4.477, 9.751, 17.34], [7.915, 2.918, 18.636], [0.515, 9.337, 17.575], [5.937, 6.764, 20.826], [9.437, 4.237, 21.028], [3.928, 6.534, 12.553], [9.136, 8.29, 17.53], [4.104, 5.653, 19.193], [7.789, 9.79, 16.585], [7.686, 5.352, 21.309], [7.682, 3.914, 22.839], [0.706, 5.5, 19.11], [0.686, 5.354, 21.314], [7.27, 4.42, 17.368], [5.576, 3.29, 17.823], [6.285, 8.567, 17.509], [0.845, 4.102, 17.434], [2.3, 1.514, 18.684], [6.088, 0.525, 17.078], [5.758, 5.766, 17.139], [2.433, 1.517, 20.829], [2.435, 9.49, 21.028], [9.52, 1.68, 18.636], [10.139, 2.61, 16.823], [0.637, 0.261, 19.167], [0.684, 0.104, 21.315], [5.938, 1.514, 20.829], [5.7, 6.974, 18.668], [2.432, 6.768, 20.831], [7.44, 4.068, 15.484], [4.186, 5.352, 21.31], [4.156, 9.718, 15.485], [4.188, 6.719, 22.784], [1.665, 7.922, 16.788], [9.435, 9.488, 21.023], [4.187, 3.911, 22.837], [3.285, 6.424, 14.269], [5.937, 9.486, 21.022], [6.195, 1.65, 18.733], [4.236, 0.658, 19.045], [7.601, 5.931, 19.084], [0.685, 1.471, 22.79], [9.415, 5.32, 17.212], [9.516, 6.722, 18.693], [2.436, 2.766, 22.415], [7.78, 0.385, 19.183], [7.684, 9.162, 22.839], [0.683, 9.164, 22.84], [9.497, 0.238, 17.13], [2.373, 5.53, 17.082], [2.331, 6.895, 18.578], [2.435, 8.016, 22.416], [4.186, 9.161, 22.838], [0.686, 3.914, 22.842], [9.168, 9.455, 12.61], [7.686, 1.471, 22.788], [3.958, 8.162, 18.551], [4.185, 1.469, 22.784], [2.436, 4.238, 21.026], [9.435, 1.517, 20.832], [5.936, 8.014, 22.412], [9.435, 8.015, 22.412], [1.686, 2.046, 14.393], [8.323, 8.677, 14.952], [0.256, 10.01, 14.855], [4.067, 4.495, 17.489], [4.308, 8.472, 12.358], [9.073, 5.69, 14.746], [5.656, 10.35, 13.655], [2.671, 3.03, 17.506], [9.901, 1.292, 15.344], [1.725, 6.56, 15.295], [0.675, 8.048, 19.111], [2.337, 0.018, 14.978], [2.908, 1.942, 12.772], [7.265, 3.15, 12.273], [0.677, 2.827, 19.08], [7.794, 2.628, 14.283]]}, "structure_after_r2SCAN": {"cell_angstrom": [10.5, 10.5, 28.0], "elements": "Si Si Si Si O Si O O O O O O O O Si O Si O O O O Si Si O Si O Si Si O Si O Si O O Si O O Si Si O Si O O O Si O Si O O O O O O O O Si O O O Si O O O O O O Si O O O Si O O O O Hf Hf Hf O O Hf O Hf O Hf O O Hf O O Hf Hf O O Hf Hf O O Hf Hf O O O O Hf O O Hf O Hf O O Hf O O O O O O O Hf O O O O Hf Hf O O O O O Hf Hf O O O O O O O O Hf Hf O O O Mg O Sr Sr O Mg Mg O Mg Mg O O Mg", "tags": "1011010101001010100110011001000000101001000111001101111100101101010111101222222221111221111221211111112211122121212122121112112122111222121222221111111111111111", "positions_angstrom": [[3.128, 9.828, 11.752], [0.029, 0.477, 6.149], [5.492, 3.5, 12.06], [1.394, 1.147, 9.818], [0.359, 4.674, 5.51], [7.928, 2.257, 11.072], [9.82, 3.483, 7.532], [9.328, 1.462, 11.435], [0.684, 6.24, 7.72], [7.112, 0.773, 11.296], [0.181, 1.954, 5.498], [3.672, 9.9, 7.801], [0.117, 7.463, 9.985], [10.15, 7.222, 5.521], [4.405, 3.938, 9.433], [7.643, 7.976, 5.599], [10.341, 6.119, 9.093], [6.54, 6.491, 7.397], [8.519, 3.264, 5.229], [4.05, 9.986, 10.364], [1.721, 8.97, 11.62], [5.299, 6.483, 8.409], [2.772, 0.63, 7.2], [5.218, 5.053, 12.302], [8.609, 10.479, 11.318], [7.267, 3.893, 7.451], [9.726, 9.904, 8.67], [1.394, 3.889, 10.628], [4.418, 3.445, 7.9], [9.18, 8.419, 6.025], [9.658, 9.838, 5.35], [4.358, 3.107, 6.33], [4.987, 6.878, 5.318], [2.139, 1.494, 8.428], [0.721, 3.521, 13.777], [1.559, 10.446, 6.358], [3.215, 0.182, 13.13], [0.732, 6.16, 6.09], [6.57, 6.749, 5.809], [5.175, 7.982, 9.031], [3.713, 6.039, 5.981], [9.44, 8.628, 7.644], [3.912, 6.239, 7.585], [5.212, 3.02, 10.5], [3.895, 8.99, 9.118], [2.29, 6.46, 11.347], [8.556, 4.02, 8.406], [9.779, 0.637, 7.594], [4.757, 2.476, 13.034], [0.828, 4.825, 14.754], [2.232, 6.563, 5.588], [0.666, 2.564, 10.073], [5.265, 5.336, 9.523], [-0.06, 7.644, 14.002], [8.177, 3.124, 9.731], [9.636, 9.039, 14.008], [7.074, 5.351, 5.158], [8.817, 5.601, 8.729], [9.631, 3.22, 13.652], [9.993, 3.36, 5.921], [0.369, 4.996, 10.12], [2.288, 0.945, 11.124], [3.708, 4.437, 5.633], [0.56, 10.264, 9.534], [3.584, 1.677, 6.241], [1.525, 3.758, 12.28], [7.146, 3.866, 5.827], [2.89, 4.049, 10.008], [2.559, 8.086, 9.298], [8.608, 9.823, 9.828], [1.635, 7.728, 10.587], [5.812, 2.971, 5.596], [7.831, 1.036, 14.785], [0.552, 7.12, 22.42], [7.555, 7.119, 22.412], [4.055, 0.501, 20.942], [5.804, 3.165, 22.042], [7.554, 0.503, 20.944], [5.804, 4.636, 20.65], [9.306, 7.164, 20.457], [9.303, 3.165, 22.049], [2.194, 0.438, 16.873], [4.385, 10.078, 17.1], [7.775, 3.293, 18.271], [0.414, 9.694, 17.276], [5.805, 7.163, 20.457], [9.305, 4.636, 20.658], [3.912, 6.615, 12.499], [9.029, 8.682, 17.275], [3.974, 5.998, 18.816], [7.696, 10.128, 16.377], [7.555, 5.75, 20.939], [7.55, 4.313, 22.47], [0.568, 5.866, 18.758], [0.555, 5.752, 20.945], [7.138, 4.806, 17.016], [5.44, 3.675, 17.444], [6.194, 8.942, 17.299], [0.705, 4.454, 17.083], [2.186, 1.899, 18.32], [5.951, 0.889, 16.718], [5.644, 6.159, 16.757], [2.301, 1.916, 20.46], [2.303, 9.889, 20.658], [9.391, 2.064, 18.281], [9.964, 2.978, 16.468], [0.527, 0.649, 18.82], [0.552, 0.503, 20.945], [5.806, 1.913, 20.459], [5.577, 7.313, 18.33], [2.3, 7.167, 20.461], [7.295, 4.38, 15.153], [4.054, 5.751, 20.941], [4.084, 9.778, 15.287], [4.056, 7.118, 22.415], [1.618, 8.326, 16.46], [9.303, 9.887, 20.653], [4.055, 4.31, 22.468], [3.253, 6.472, 14.196], [5.805, 9.885, 20.653], [6.057, 2.047, 18.358], [4.114, 1.067, 18.712], [7.476, 6.277, 18.728], [0.554, 1.87, 22.42], [9.287, 5.698, 16.822], [9.392, 7.068, 18.336], [2.304, 3.165, 22.045], [7.647, 0.753, 18.788], [7.553, 9.561, 22.47], [0.551, 9.563, 22.471], [9.421, 0.6, 16.826], [2.21, 5.897, 16.766], [2.22, 7.259, 18.248], [2.303, 8.415, 22.046], [4.055, 9.56, 22.469], [0.554, 4.313, 22.472], [9.09, 9.492, 12.471], [7.554, 1.87, 22.419], [3.85, 8.517, 18.291], [4.053, 1.868, 22.414], [2.304, 4.637, 20.656], [9.304, 1.916, 20.463], [5.804, 8.413, 22.042], [9.303, 8.414, 22.043], [1.455, 2.147, 14.258], [8.187, 8.896, 14.788], [0.145, 10.15, 14.702], [3.936, 4.875, 17.036], [4.236, 8.559, 12.309], [9.017, 5.77, 14.292], [5.617, 10.485, 13.54], [2.54, 3.39, 17.118], [9.902, 1.522, 15.044], [1.611, 6.863, 15.044], [0.568, 8.397, 18.781], [2.237, 0.02, 14.829], [2.826, 2.039, 12.734], [7.179, 3.214, 12.192], [0.554, 3.201, 18.719], [7.712, 2.838, 14.15]]}, "run_times": ["melt and quench of 2 cells with the learned potential PET-MAD, 64 runs (160 atoms): 2,382 to 5,599 s each on 4 vCPUs (AMD EPYC, Intel Xeon).", "r²SCAN relaxation, 128 runs (160 atoms): 110 to 929 s each on 16 vCPUs (AMD EPYC, Intel Xeon).", "HSE06 single point, 4 runs (160 atoms): 426 to 671 s each on 16 vCPUs (AMD EPYC)."]}